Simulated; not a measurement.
{"formula": "NaBr·2H2O", "space_group": "P2_1/c", "property": "Seebeck coefficient against doping and temperature", "of": {"carriers": "holes"}, "method": {"name": "Boltzmann equation at a constant relaxation time, on r²SCAN's bands with spin–orbit coupling and without rVV10", "program": "The DFT code and BoltzTraP2 26.3.1", "known_error": "In our only tests with gaps over 1 eV in r²SCAN, on three oxides and TiCoSb, whose gaps reach 2.2 eV, it fell short of all 14 measured coefficients, typically by a third. Our checks add no k-points between the lines that a note describes, so a value can occasionally be off by several times what they show, above all where many bands cross near an edge, as in a supercell."}, "notes": ["Each mass is that of one parabolic band with as many holes and the same conductivity or Seebeck coefficient.", "The values without an axis are for grains of all orientations side by side. In so low a symmetry the axes are the conductivity's principal ones, which are found anew at each doping and temperature.", "While one sign of carrier conducts, the coefficient depends on how the relaxation time changes with energy, and not on its length. The second set of values has scattering in proportion to the density of states, which in doped crystals missed measurements by more, nearly always falling short, and sometimes had the wrong sign.", "Doping only moves the Fermi level in the static crystal's bands, which is crude at 10²¹ per cm³. Phonon drag and polarons are left out, and whether the crystal can be so doped or so heated isn't calculated.", "The remaining notes are on the crystal's structure and ground state.", "The gap in r²SCAN+rVV10 is typically 20 to 30% too narrow, by our tests."], "caution": "Some of these results are doubtful; see the notes after them.", "structure": {"cell": {"a": 6.553, "b": 10.271, "c": 6.637, "beta": 115.31}, "sites": [["Na", "4e", 0.0099, 0.1674, 0.4533], ["O", "4e", 0.2073, 0.6851, 0.8303], ["O", "4e", 0.2211, 0.0115, 0.7234], ["H", "4e", 0.2183, 0.5969, 0.7807], ["H", "4e", 0.2434, 0.0405, 0.8714], ["H", "4e", 0.3609, 0.7036, 0.9373], ["H", "4e", 0.3707, 0.5135, 0.2392], ["Br", "4e", 0.2948, 0.1195, 0.2182]], "relaxed_in": "r²SCAN+rVV10", "starting_structure": "a calculated one from the Materials Project"}, "values": {"net_doping_per_cm3": [1e+18, 1e+19, 1e+20, 1e+21], "seebeck_coefficient_microvolt_per_K": {"300 K": [746, 548, 350, 152], "600 K": [805, 606, 408, 210], "900 K": [842, 644, 445, 248]}, "seebeck_coefficient_with_scattering_by_density_of_states_microvolt_per_K": {"300 K": [710, 512, 314, 124], "600 K": [790, 592, 394, 198], "900 K": [836, 638, 440, 244]}, "seebeck_coefficient_by_axis_microvolt_per_K": {"best conducting": {"300 K": [734, 536, 337, 137], "600 K": [789, 591, 392, 193], "900 K": [830, 632, 434, 237]}, "second": {"300 K": [751, 552, 354, 161], "600 K": [823, 624, 426, 230], "900 K": [860, 662, 463, 266]}, "third": {"300 K": [790, 592, 394, 196], "600 K": [826, 627, 428, 227], "900 K": [847, 649, 450, 250]}}, "conductivity_over_relaxation_time_1e18_per_ohm_m_s": {"300 K": [0.0015, 0.015, 0.15, 1.2], "600 K": [0.0008, 0.008, 0.079, 0.71], "900 K": [0.00056, 0.0056, 0.056, 0.52]}, "conductivity_over_relaxation_time_by_axis_1e18_per_ohm_m_s": {"best conducting": {"300 K": [0.0029, 0.028, 0.28, 2.2], "600 K": [0.0013, 0.013, 0.13, 1.1], "900 K": [0.00087, 0.0087, 0.086, 0.79]}, "second": {"300 K": [0.0011, 0.011, 0.1, 0.86], "600 K": [0.00061, 0.0061, 0.06, 0.56], "900 K": [0.00047, 0.0047, 0.047, 0.45]}, "third": {"300 K": [0.00069, 0.0069, 0.068, 0.64], "600 K": [0.00047, 0.0047, 0.046, 0.44], "900 K": [0.00035, 0.0035, 0.035, 0.33]}}, "fermi_level_below_the_valence_band_top_eV": {"300 K": [-0.18, -0.12, -0.06, 0.0], "600 K": [-0.41, -0.29, -0.18, -0.05], "900 K": [-0.66, -0.48, -0.3, -0.11]}, "conductivity_mass_in_electron_masses": {"300 K": [18, 18, 19, 23], "600 K": [35, 35, 36, 40], "900 K": [50, 50, 50, 54]}, "seebeck_mass_in_electron_masses": {"300 K": [7.1, 7.1, 7.0, 6.3], "600 K": [5.6, 5.6, 5.5, 5.2], "900 K": [5.0, 5.0, 4.9, 4.8]}, "highest_power_factor_over_relaxation_time_1e10_W_per_m_K2_s": {"300 K": 3.1, "600 K": 3.1, "900 K": 3.2}, "doping_at_that_power_factor_per_cm3": {"300 K": 6e+20, "600 K": 1e+21, "900 K": 1e+21}, "seebeck_coefficient_at_that_power_factor_microvolt_per_K": {"300 K": 195, "600 K": 210, "900 K": 248}, "gap_of_these_bands_eV": 4.94}, "ground_state": {"method": "r²SCAN+rVV10", "program": "dft", "energy_above_hull_meV_per_atom": 0, "magnetic_order": "none"}, "notes_on_the_results": {"notes": ["The holes are so heavy that they may hop rather than move in bands, which the calculation assumes.", "The bands have a gap of 4.94 eV, against a gap of 5.04 eV without spin–orbit coupling.", "Within 0.3 eV of their top, the valence bands have maxima at Γ (one valley), at the zone-boundary point k = (0.5, 0, −0.5) (one valley, 0.03 eV lower), at Γ (one valley, 0.17 eV lower), at the zone-boundary point k = (0, 0.5, 0.5) (one valley, 0.20 eV lower) and further off at other points. Here k is in the reciprocal axes of the conventional cell. Valleys with a barrier of under 15 meV between them count as one. Where two bands cross, the interpolation can make the crossing look like a valley.", "The sums count the calculated bands' states within 1.2 eV of the band edges, with BoltzTraP2's limit on the Fermi function's argument (fd._FD_XMAX) set to 60. For the second set, our script finds the mean squared velocity at each energy in bins of 0.005 meV, on up to eight randomly shifted k-meshes.", "BoltzTraP2 interpolated the bands from 720 k-points that symmetry leaves distinct, and misses further points near the edges by about 1 meV. The crystal's lattice planes lie up to 10.3 Å apart, so each k-point near a band edge was put on a line of 16 across the zone, at right angles to those planes. As a check, the sums were repeated with lines of half as many, and with a Fourier series that is smoother from one line to the next, each time with other random shifts. That changes the given tables of Seebeck coefficients and conductivities by 3% or less, with a coefficient's size taken as at least 86 μV/K and at most 500.", "The highest power factor is sought among the dopings of 10¹⁷ to 10²¹ per cm³ that give the coefficient the carriers' own sign, and leave the Fermi level within 0.5 eV of the gap. At 600 and 900 K it is still rising at one of those limits."]}, "run_times": {"this_property": ["r²SCAN single point (32 atoms, 24 k-points): 12 s on 4 vCPUs (AMD EPYC).", "r²SCAN single point (32 atoms, 96 k-points): 10 s on 16 vCPUs (AMD EPYC).", "r²SCAN single point with band energies, 3 runs (32 atoms, 24 k-points): from 6 s (bands at 20 k-points) to 9 s (bands at 86 k-points) on 16 vCPUs (AMD EPYC), summing to 23 s.", "r²SCAN+SOC single point with band energies, 3 runs (32 atoms, 24 k-points): from 27 s (bands at 48 k-points) to 42 s (bands at 88 k-points) on 16 vCPUs (AMD EPYC), summing to 98 s.", "r²SCAN+SOC single point with band energies, 3 runs (32 atoms, 24 k-points): from 89 s (bands at 195 k-points) to 3.1 min (bands at 194 k-points) on 16 vCPUs (Intel Xeon), summing to 7.6 min.", "BoltzTraP2, band interpolation and Boltzmann transport, 3 runs (32 atoms, 14 bands): from 23 s to 27 s (both of those: 720 irreducible k-points) on 4 vCPUs (AMD EPYC), summing to 73 s.", "BoltzTraP2, band interpolation and search for valleys (32 atoms, 14 bands, 143 irreducible k-points): 3 s on 4 vCPUs (AMD EPYC).", "Together these used 2.7 vCPU-hours."]}}